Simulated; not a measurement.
{"formula": "Mg7SiN6", "space_group": "Ibam", "property": "spin–orbit splittings at the band edges", "method": {"name": "r²SCAN with spin–orbit coupling", "program": "dft", "known_error": "In our tests on 11 semiconductors with no atom heavier than tellurium, r²SCAN's split-off energies were typically 5% under the measured ones (in Carrier and Wei, arXiv:cond-mat/0403409), while its gaps are usually too narrow, and its spin splittings have had only one test against measurement (Sakano et al., arXiv:1205.3005)."}, "notes": ["The bands, and so the gap, were made self-consistent with spin–orbit coupling, with no atom moved.", "The crystal has an inversion, which with time reversal keeps every level twofold, so no band's spins are split.", "Coordinates of k are in the reciprocal axes of the conventional cell.", "The remaining notes are on the crystal's structure and ground state.", "The gap in r²SCAN is typically 20 to 30% too narrow, by our tests."], "values": {"r²SCAN_gap_without_the_coupling_eV": 2.23, "r²SCAN_gap_with_the_coupling_eV": 2.23, "valence_top_at": "zone-boundary point k = (0, 0, 1)", "conduction_bottom_at": "Γ", "valence_spin_splitting_meV": 0, "valence_spin_splitting_coefficient_α_eV_Å": 0, "conduction_spin_splitting_meV": 0, "conduction_spin_splitting_coefficient_α_eV_Å": 0}, "structure": {"cell": {"a": 5.448, "b": 10.198, "c": 11.398}, "sites": [["Mg", "4a", 0, 0, 0.25], ["Mg", "8j", 0.2174, 0.0427, 0], ["Mg", "16k", 0.1057, 0.2712, 0.1202], ["Si", "4b", 0.5, 0, 0.25], ["N", "8j", 0.1291, 0.8449, 0], ["N", "16k", 0.1938, 0.3945, 0.3279]], "relaxed_in": "r²SCAN", "starting_structure": "a calculated one from the Alexandria database"}, "ground_state": {"method": "r²SCAN", "program": "dft", "energy_above_hull_meV_per_atom": 83, "magnetic_order": "none"}, "notes_on_the_results": {"notes": ["Without the coupling, neither edge is a threefold level that lies clear of the other bands, so no split-off energy is given."]}, "run_times": {"this_property": ["r²SCAN+SOC single point with band energies (28 atoms, 45 k-points, with a search for the band edges over many further k-points): 16 s on 16 vCPUs (AMD EPYC)."]}}